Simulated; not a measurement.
{"formula": "YCuP2", "space_group": "Fmm2", "property": "Bader charges", "method": {"name": "r²SCAN, with Bader's analysis of the density", "program": "our DFT code", "known_error": "In our tests on over 100 crystals, our DFT code's and VASP's mean charges of an element differed by 0.01 e in the median, and by about 0.3 e at most, in perchlorates, where our DFT code's match a calculation with all the electrons."}, "notes": ["Sites are numbered by element in the order of the structure's list, and are given only where an element's atoms differ by 0.05 e or more.", "A Bader charge is not an oxidation state: in a salt it's usually smaller, and in an alloy it also counts how the atoms share the space.", "Our own script averages the atoms' charges, and gives any maximum of the density on a bond between two like atoms of a non-metal or metalloid to those atoms.", "Electrons between the atoms, as in an electride, count as an atom's unless the density has a maximum there."], "caution": "The crystal's structure or ground state is in some doubt; see the notes after the results.", "structure": {"cell": {"a": 5.263, "b": 19.558, "c": 5.29}, "sites": [["Y", "8c", 0, 0.1171, 0], ["Cu", "8b", 0.25, 0.25, 0.2493], ["P", "8c", 0, 0.1737, 0.4998], ["P", "8d", 0.2137, 0, 0.2779]], "relaxed_in": "r²SCAN", "starting_structure": "a calculated one from the Alexandria database"}, "values": {"mean_charges_e": {"Y": 1.79, "Cu": 0.18, "P": -0.98}, "charges_of_unlike_sites_e": {"P1": -1.29, "P2": -0.67}, "mean_basin_volumes_Å3": {"Y": 14.3, "Cu": 11.8, "P": 21.0}}, "ground_state": {"method": "r²SCAN", "program": "our DFT code", "energy_above_hull_meV_per_atom": 28, "magnetic_order": "none"}, "notes_on_the_results": {"notes": ["The remaining notes are on the crystal's structure and ground state.", "Another structure of this formula, one built by analogy in space group Pnma, lies 16 meV per atom below the crystal."]}, "run_times": {"this_property": ["Our DFT code, r²SCAN single point with Bader charges (8 atoms, 675 k-points): 49 s on 4 vCPUs (AMD EPYC)."]}}